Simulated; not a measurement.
{"formula": "SrMg3Ga2", "space_group": "C2/m", "property": "orbital make-up of the electronic states", "method": {"name": "r²SCAN, with Löwdin's projections of the states", "program": "our DFT code", "known_error": "In our tests on 61 crystals, our DFT code and VASP agreed within 0.05 eV on a centre and 1 point on a share nine times in ten, but another choice of orbitals often changes a share by 10 to 60% of itself, and typically moves a centre by 0.1 eV, or by 0.3 for an early metal's d and 0.7 for a metal's p."}, "notes": ["Our DFT code projects the states on free atoms' orbitals, made orthogonal by Löwdin's method, and our own script averages over energy, so counts and shares are approximate.", "A shell's centre is the mean energy of the middle 80% of its filled states, over all its element's atoms, and its marks are the means around their 10% and 90% points. Its count includes its share of the bonds, so a formally empty shell has one too.", "Energies are from the Fermi level, and states are counted down to −17 eV. A shell may have gaps between its marks, so its centre is a mean and needn't be a level. Weight in a distant band can pull a mark far out, and the centre too.", "Densities of states are of both spins, and are converged to about 5%, except beside narrow peaks and in dips. Those at the Fermi level are averaged over about 0.1 eV, so beside a steep edge they take in its tail.", "The rest of the states lies in shells that aren't named, such as most elements' outer s, or in no orbital, as between the atoms. Most metals' empty p shells aren't projected on, so their neighbours' counts and shares take in part of that weight.", "The empty d shell of Sr is projected on for the shares, and not for the counts.", "The d shell of Sr is wide enough to take in part of the neighbours' states, so its weight at the Fermi level can be too high."], "values": {"filled_shells": {"Ga 4s": {"electrons_per_atom": 1.6, "centre_eV": -6.1, "lower_mark_eV": -7.7, "upper_mark_eV": -2.4}, "Ga 4p": {"electrons_per_atom": 3.5, "centre_eV": -1.75, "lower_mark_eV": -4.2, "upper_mark_eV": -0.3}}, "states_at_the_fermi_level_per_eV_per_atom": 0.34, "mean_states_per_eV_per_atom_in_ranges_from_the_fermi_level": {"−1.5 to 0 eV": 0.51, "−0.3 to 0 eV": 0.44, "0 to 0.3 eV": 0.3, "0 to 1.5 eV": 0.31}, "shares_at_the_fermi_level_percent": {"Ga 4p": 62, "Sr 4d": 18, "Ga 4s": 2, "the rest": 17}, "states_at_the_fermi_level_per_eV_per_atom_of_its_element": {"Sr 4d": 0.37, "Ga 4s": 0.023, "Ga 4p": 0.63}}, "structure": {"cell": {"a": 16.456, "b": 4.539, "c": 8.561, "beta": 115.13}, "sites": [["Sr", "4i", 0.1507, 0, 0.071], ["Mg", "4i", 0.0386, 0, 0.3607], ["Mg", "4i", 0.3188, 0, 0.5529], ["Mg", "4i", 0.4028, 0, 0.3065], ["Ga", "4i", 0.1892, 0, 0.6877], ["Ga", "4i", 0.4809, 0, 0.8457]], "relaxed_in": "r²SCAN", "starting_structure": "a calculated one from the Alexandria database"}, "ground_state": {"method": "r²SCAN", "program": "our DFT code", "energy_above_hull_meV_per_atom": 16, "magnetic_order": "none"}, "notes_on_the_results": {"notes": ["Within 1.5 eV of the Fermi level the density of states, per eV and atom and averaged over about 0.1 eV, is highest (0.64) at −0.50 eV. It stays above half of that from −1.93 to +0.08 eV, which reaches beyond those 1.5 eV. Within 1.5 eV of the Fermi level it is lowest (0.25) at +0.55 eV."]}, "run_times": {"this_property": ["Our DFT code, r²SCAN single point with density of states, 2 runs (12 atoms, 320 k-points, 2,025-point k-mesh for the density of states): 79 to 84 s each on 16 vCPUs (AMD EPYC).", "Of these, the runs added for the analysis of the shells (methods run: r²SCAN) used 22 vCPU-minutes.", "Of these, the runs added for the analysis of the Fermi level (methods run: r²SCAN) used 21 vCPU-minutes.", "A calculation may also rest on runs that weren't added for it."]}}